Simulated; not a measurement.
{"formula": "Ba2VS4", "space_group": "P2_1/m", "property": "dielectric response", "method": {"name": "r²SCAN+U+rVV10 (U = 1 eV on V) finite displacements for the vibrations and the Born charges, by forces and Berry phases, and HSE06 perturbation theory for the electronic permittivity, at 0 K, in its magnetic order", "program": "dft", "known_error": "In our tests of this method on magnetic insulators in which HSE06 gave a value, most of them with a U, the electronic permittivity was typically 5% from the measured one (12 crystals, whose mean errors reached 10%), and the static one typically 7% (15, many measured at room temperature, whose mean errors reached 21%)."}, "notes": ["Perturbation theory here doesn't take r²SCAN with spin, so the electronic permittivity is HSE06's, on the same structure.", "The indices and the reflectance, at normal incidence, hold well below the gap and above the vibrations, and the polarisability is by Clausius and Mossotti's relation. A single permittivity is a mean over directions, and the single index and the reflectance follow from the mean electronic permittivity. The principal indices are listed lowest first, and the birefringence is their spread.", "Tensors have x along a and y in the plane of a and b.", "The listed frequencies are harmonic, at Γ and transverse, with each degenerate set given once. Stability away from Γ wasn't calculated.", "The static permittivity is for a cell that keeps its shape, so it leaves out any part from a piezoelectric strain.", "The remaining notes are on the crystal's structure and ground state.", "r²SCAN+rVV10 can choose the wrong magnetic order, or give one to a crystal that really has none."], "caution": "Some of these results are doubtful; see the notes after them.", "values": {"static_permittivity": 12.1, "electronic_permittivity": 5.21, "ionic_permittivity": 6.85, "refractive_index": 2.28, "principal_refractive_indices": [2.232, 2.26, 2.355], "birefringence": 0.123, "reflectance_below_the_gap": 0.153, "electronic_polarisability_Å3_per_formula_unit": 26.5, "static_permittivity_tensor": [[11.0, -0.3, -0.3], [-0.3, 12.6, -1.9], [-0.3, -1.9, 12.6]], "electronic_permittivity_tensor": [[5.1, 0.09, -0.01], [0.09, 5.32, -0.26], [-0.01, -0.26, 5.22]], "born_charges_e": [{"site": "Ba1", "mean": 2.87, "tensor": [[2.51, -0.18, -0.12], [0.12, 3.26, 0.51], [0.13, 0.44, 2.83]]}, {"site": "Ba2", "mean": 2.99, "tensor": [[2.66, -0.1, -0.08], [0.15, 3.23, 0.44], [0.07, 0.36, 3.07]]}, {"site": "Ba3", "mean": 2.31, "tensor": [[2.73, 0.23, 0.13], [0.03, 2.07, -0.19], [0.03, -0.23, 2.12]]}, {"site": "Ba4", "mean": 2.45, "tensor": [[2.86, 0.27, 0.23], [-0.01, 2.06, -0.33], [-0.02, -0.16, 2.42]]}, {"site": "V1", "mean": 2.79, "tensor": [[3.21, 0.07, -0.44], [0.11, 3.31, -0.13], [-0.46, -0.2, 1.84]]}, {"site": "V2", "mean": 2.73, "tensor": [[2.01, 0.44, 0.24], [0.34, 3.0, -0.57], [0.27, -0.58, 3.16]]}, {"site": "S1", "mean": -2.23, "tensor": [[-3.17, -0.71, -0.57], [-0.78, -2.01, -0.26], [-0.35, -0.2, -1.5]]}, {"site": "S2", "mean": -2.12, "tensor": [[-2.73, -0.68, -0.49], [-0.91, -1.94, -0.27], [-0.66, -0.2, -1.7]]}, {"site": "S3", "mean": -2.0, "tensor": [[-1.62, 0.1, 0.12], [0.37, -2.34, -0.52], [0.26, -0.48, -2.05]]}, {"site": "S4", "mean": -2.06, "tensor": [[-1.73, 0.37, 0.37], [0.37, -2.58, -0.71], [0.44, -0.55, -1.87]]}, {"site": "S5", "mean": -1.88, "tensor": [[-1.51, -0.12, 0.24], [-0.35, -1.84, 0.5], [0.48, 0.35, -2.28]]}, {"site": "S6", "mean": -1.9, "tensor": [[-1.55, 0.14, -0.09], [0.39, -2.14, 0.44], [-0.49, 0.56, -2.02]]}, {"site": "S7", "mean": -1.97, "tensor": [[-1.8, 0.24, 0.01], [0.41, -2.26, 0.48], [-0.17, 0.51, -1.85]]}, {"site": "S8", "mean": -1.95, "tensor": [[-1.86, -0.09, 0.44], [-0.26, -1.82, 0.6], [0.48, 0.38, -2.17]]}], "infrared_active_frequencies_cm-1": [46, 58, 65, 65, 70, 73, 80, 82, 97, 105, 106, 114, 118, 121, 129, 131, 133, 135, 138, 145, 156, 163, 167, 174, 180, 190, 195, 196, 201, 214, 240, 373, 380, 415, 418, 433, 437, 472, 474], "permittivity_that_each_adds": [0.04, 0.02, 0.04, 0.01, 0.1, 0.3, 2.06, 0.02, 0.01, 0.05, 0.4, 0.01, 0.05, 0.08, 0.94, 0.5, 0.13, 0.15, 0.41, 0.03, 0.23, 0.07, 0.04, 0.17, 0.06, 0.02, 0.06, 0.04, 0.01, 0.03, 0.07, 0.0, 0.05, 0.06, 0.27, 0.11, 0.13, 0.02, 0.07], "other_optical_frequencies_cm-1": [48, 57, 59, 66, 68, 69, 72, 75, 79, 81, 92, 97, 103, 105, 113, 117, 120, 126, 130, 136, 136, 142, 146, 160, 165, 175, 175, 187, 188, 197, 201, 211, 215, 233, 373, 381, 418, 421, 432, 450, 460, 469], "highest_polar_longitudinal_frequency_cm-1": 489}, "structure": {"cell": {"a": 6.695, "b": 6.661, "c": 8.994, "beta": 109.62}, "sites": [["Ba", "2e", 0.194, 0.25, 0.4167], ["Ba", "2e", 0.2929, 0.25, 0.9631], ["V", "2e", 0.704, 0.25, 0.7858], ["S", "2e", 0.858, 0.25, 0.0465], ["S", "2e", 0.9176, 0.25, 0.6438], ["S", "4f", 0.4866, 0.5044, 0.7211]], "relaxed_in": "r²SCAN+rVV10", "starting_structure": "a calculated one from the Alexandria database"}, "ground_state": {"method": "r²SCAN+rVV10", "program": "dft", "energy_above_hull_meV_per_atom": 17, "magnetic_order": "ferromagnetic", "kind_of_order_is_decided_in_this_method": false}, "notes_on_the_results": {"notes": ["In r²SCAN+rVV10 the gap is under 0.3 eV, so the crystal was relaxed again in r²SCAN+U+rVV10, with a U of 1 eV on V. These results are for that crystal, and the structure that is given is the one from which it began. The new cell is 0.5% larger, with the space group P-1, and its gap on the k-mesh is 0.65 eV. Any axes, sites and symmetries in these results are that group's.", "Of the 6.85 that the ions add to the mean permittivity, 2.06 comes from the vibration at 80 cm⁻¹ (kinetic energy 63% S and 28% Ba) and 0.94 from that at 129 cm⁻¹ (53% S, 32% Ba and 15% V). The lowest vibration that adds 0.1 or more is at 73 cm⁻¹ (92% Ba), and adds 0.30. The polar vibrations' mean frequency, weighted by what each adds and taken over inverse squares, is 105 cm⁻¹. That leaves out those under 65 cm⁻¹, which together add only 0.10.", "The lowest optical vibration's kinetic energy is 73% Ba and 18% S, and the highest one's 51% S and 49% V.", "In r²SCAN+U+rVV10 the crystal relaxed again into space group P-1. So the given structure's own values may differ.", "Where the gap without exact exchange is narrow or closed, as it is here, HSE06's electronic permittivity can be far off.", "For comparison, the crystal was relaxed again and calculated wholly in PBEsol, with a U of 2.4 eV on V, without dispersion forces. Against the new cell's, its volume there is 2.8% smaller. Its gap on the k-mesh is then 0.67 eV. That gives a mean electronic permittivity of 6.86 and a static one of 14.6, with the lowest vibration at 43 cm⁻¹. That relaxation, and any run in PBEsol with phonons or Berry phases, count in this record's times, but not in its values.", "The remaining notes are on the crystal's structure and ground state.", "The magnetic order is undecided, since an order that lay near or below parallel spins in rougher runs has no final run on this structure.", "A distortion to a lower symmetry strains the crystal by up to 0.3% and shifts atoms by up to 0.02 Å, which is averaged out in the structure that is given.", "Calculated moments can open a gap as narrow as this crystal's in one that is really a metal, as r²SCAN's do in TaSe₂, though a real gap may also be wider."]}, "run_times": {"this_property": ["r²SCAN+U+rVV10 single point, 5 runs (28 atoms, spin-polarised): from 19 s (12 k-points) to 64 s (64 k-points) on 16 vCPUs (AMD EPYC), summing to 2.5 min.", "r²SCAN+U+rVV10 search for the lowest filling of the orbitals, 2 runs (28 atoms, 4 k-points, spin-polarised, light settings): 6.2 to 15 min each on 4 vCPUs (AMD EPYC).", "r²SCAN+U+rVV10 relaxation, 3 runs (28 atoms, spin-polarised): from 48 s (36 k-points, 2 steps) to 1.7 min (36 k-points, 6 steps) on 16 vCPUs (AMD EPYC), summing to 3.8 min.", "r²SCAN+U+rVV10 single point with band energies, 2 runs (28 atoms, 64 k-points, spin-polarised): 90 s (bands at 59 k-points) and 2.1 min (bands at 117 k-points) on 16 vCPUs (AMD EPYC).", "r²SCAN+U+rVV10 finite-difference Γ-point phonons with their ground state (28 atoms, 64 k-points, spin-polarised): 96 min on 16 vCPUs (AMD EPYC).", "r²SCAN+U+rVV10 single point with Berry-phase polarisation, 85 runs (28 atoms, 96 k-points, spin-polarised): 85 s to 3.1 min each on 16 vCPUs (AMD EPYC), summing to 3.7 h.", "HSE06 single point (28 atoms, 12 k-points, spin-polarised): 60 min on 16 vCPUs (AMD EPYC).", "HSE06 DFPT permittivity and Born charges with their ground state (28 atoms, 12 k-points, further k-points of its own for the field's response, spin-polarised): 29 min on 32 vCPUs (AMD EPYC).", "PBEsol+U single point, 3 runs (28 atoms, spin-polarised): from 17 s (12 k-points) to 54 s (64 k-points) on 16 vCPUs (AMD EPYC), summing to 90 s.", "PBEsol+U search for the lowest filling of the orbitals (28 atoms, 4 k-points, spin-polarised, light settings): 2.8 min on 4 vCPUs (AMD EPYC).", "PBEsol+U relaxation, 2 runs (28 atoms, spin-polarised): 63 s (64 k-points, 2 steps) and 98 s (36 k-points, 8 steps) on 16 vCPUs (AMD EPYC).", "PBEsol+U single point with band energies, 3 runs (28 atoms, 64 k-points, spin-polarised): from 67 s (bands at 30 k-points) to 1.7 min (bands at 82 k-points) on 16 vCPUs (AMD EPYC), summing to 4.5 min.", "PBEsol+U DFPT Γ-point phonons, permittivity and Born charges with their ground state (28 atoms, 64 k-points, further k-points of its own for the field's response, spin-polarised): 27 min on 16 vCPUs (AMD EPYC).", "Together these used 129 vCPU-hours."]}}